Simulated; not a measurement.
{"formula": "CsTlZnCl4", "space_group": "P2_1/m", "property": "orbital make-up of the electronic states", "method": {"name": "r²SCAN+rVV10, with Löwdin's projections of the states", "program": "our DFT code", "known_error": "In our tests on 61 crystals, our DFT code and VASP agreed within 0.05 eV on a centre and 1 point on a share nine times in ten, but another choice of orbitals often changes a share by 10 to 60% of itself, and typically moves a centre by 0.1 eV, or by 0.3 for an early metal's d and 0.7 for a metal's p."}, "notes": ["Our DFT code projects the states on free atoms' orbitals, made orthogonal by Löwdin's method, and our own script averages over energy, so counts and shares are approximate.", "A shell's centre is the mean energy of the middle 80% of its filled states, over all its element's atoms, and its marks are the means around their 10% and 90% points. Its count includes its share of the bonds, so a formally empty shell has one too.", "In our tests against measurement (in arXiv:1505.05245 and arXiv:2007.11150), r²SCAN put the d states of Zn and Cd 1.6 to 3.2 eV too high.", "Energies are from the valence-band top, and states are counted down to −17 eV. A shell may have gaps between its marks, so its centre is a mean and needn't be a level. Weight in a distant band can pull a mark far out, and the centre too.", "The shares of the highest filled and the lowest empty state are means over any states that are degenerate with them. Those within 0.3 eV can differ, since a flatter band nearby can outweigh that state.", "The rest of the states lies in shells that aren't named, such as most elements' outer s, or in no orbital, as between the atoms. Most metals' empty p shells aren't projected on, so their neighbours' counts and shares take in part of that weight.", "The empty d shell of Cs isn't projected on, so the other atoms' shares take in part of that weight.", "These states are calculated without spin–orbit coupling, which would split Cs 5p and Tl 6p.", "The remaining notes are on the crystal's structure and ground state.", "Without spin–orbit coupling, the gap in r²SCAN+rVV10 of a halide of Tl or Pb is typically about 10% too narrow.", "With spin–orbit coupling a gap in r²SCAN+rVV10 is usually too narrow, so it needn't be nearer the real one than the gap without."], "values": {"filled_shells": {"Cs 5p": {"electrons_per_atom": 6.0, "centre_eV": -6.51, "lower_mark_eV": -6.6, "upper_mark_eV": -6.1}, "Tl 6s": {"electrons_per_atom": 2.0, "centre_eV": -2.92, "lower_mark_eV": -4.4, "upper_mark_eV": -0.3}, "Tl 6p": {"electrons_per_atom": 0.8, "centre_eV": null, "lower_mark_eV": null, "upper_mark_eV": -1.3}, "Zn 3d": {"electrons_per_atom": 10.0, "centre_eV": -5.31, "lower_mark_eV": -5.4, "upper_mark_eV": -3.9}, "Cl 3p": {"electrons_per_atom": 5.6, "centre_eV": -1.7, "lower_mark_eV": -3.9, "upper_mark_eV": -0.7}}, "shares_within_0.3_eV_of_the_valence_band_top_percent": {"Cl 3p": 66, "Tl 6s": 31, "Zn 3d": 1, "Tl 6p": 1, "the rest": 1}, "shares_within_0.3_eV_of_the_conduction_band_bottom_percent": {"Tl 6p": 80, "Cl 3p": 9, "the rest": 10}, "shares_of_the_highest_filled_state_percent": {"Cl 3p": 67, "Tl 6s": 30, "Zn 3d": 1, "the rest": 1}, "shares_of_the_lowest_empty_state_percent": {"Tl 6p": 82, "Cl 3p": 7, "the rest": 10}}, "structure": {"cell": {"a": 6.401, "b": 7.076, "c": 9.503, "beta": 105.54}, "sites": [["Cs", "2e", 0.2535, 0.25, 0.3994], ["Tl", "2e", 0.6647, 0.25, 0.9785], ["Zn", "2e", 0.1148, 0.25, 0.7825], ["Cl", "2e", 0.1707, 0.25, 0.0304], ["Cl", "2e", 0.7617, 0.25, 0.6628], ["Cl", "4f", 0.2785, -0.0097, 0.7252]], "relaxed_in": "r²SCAN+rVV10", "starting_structure": "a calculated one from the Alexandria database"}, "ground_state": {"method": "r²SCAN+rVV10", "program": "our DFT code", "energy_above_hull_meV_per_atom": 0, "magnetic_order": "none"}, "notes_on_the_results": {"notes": ["Part of Tl 6p lies far down, among the s bands, which pull its lower mark down to −14.3 eV, and can pull its centre too, which comes out at −4.70 eV, so neither is given as a value.", "The highest energy at which Cs 5p holds most of the states is −6.37 eV, and the next band begins 0.85 eV above that."]}, "run_times": {"this_property": ["Our DFT code, r²SCAN+rVV10 single point with density of states (14 atoms, 48 k-points, 432-point k-mesh for the density of states): 53 s on 16 vCPUs (Intel Xeon)."]}}